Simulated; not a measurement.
{"formula": "Sc12AgIn3", "space_group": "P4/mmm", "property": "Bader charges", "method": {"name": "r²SCAN, with Bader's analysis of the density", "program": "our DFT code", "known_error": "In our tests on over 100 crystals, our DFT code's and VASP's mean charges of an element differed by 0.01 e in the median, and by about 0.3 e at most, in perchlorates, where our DFT code's match a calculation with all the electrons."}, "notes": ["Sites are numbered by element in the order of the structure's list, and are given only where an element's atoms differ by 0.05 e or more.", "A Bader charge is not an oxidation state: in a salt it's usually smaller, and in an alloy it also counts how the atoms share the space.", "Our own script averages the atoms' charges, and gives any maximum of the density on a bond between two like atoms of a non-metal or metalloid to those atoms.", "Electrons between the atoms, as in an electride, count as an atom's unless the density has a maximum there.", "The remaining notes are on the crystal's structure and ground state.", "r²SCAN can give a metal moments that are too large, or that the real one lacks, and can choose the wrong order."], "caution": "The crystal's structure or ground state is in some doubt; see the notes after the results.", "structure": {"cell": {"a": 4.515, "c": 17.916}, "sites": [["Sc", "1a", 0, 0, 0], ["Sc", "1b", 0, 0, 0.5], ["Sc", "2g", 0, 0, 0.2459], ["Sc", "4i", 0, 0.5, 0.1207], ["Sc", "4i", 0, 0.5, 0.3736], ["Ag", "1c", 0.5, 0.5, 0], ["In", "1d", 0.5, 0.5, 0.5], ["In", "2h", 0.5, 0.5, 0.2465]], "relaxed_in": "r²SCAN", "starting_structure": "a calculated one from the Alexandria database"}, "values": {"mean_charges_e": {"Sc": 0.88, "Ag": -2.64, "In": -2.44}, "charges_of_unlike_sites_e": {"Sc1": 0.18, "Sc2": 0.9, "Sc3": 0.97, "Sc4": 0.97, "Sc5": 0.92}, "mean_basin_volumes_Å3": {"Sc": 16.8, "Ag": 37.9, "In": 40.3}, "electrons_outside_the_atoms_per_formula_unit": 0.65}, "ground_state": {"method": "r²SCAN", "program": "our DFT code", "energy_above_hull_meV_per_atom": 46, "magnetic_order": "ferromagnetic", "kind_of_order_is_decided_in_this_method": false}, "notes_on_the_results": {"notes": ["The density has maxima away from the nuclei, whose 0.65 electrons per formula unit belong to no atom.", "The remaining notes are on the crystal's structure and ground state.", "The magnetic order is undecided, since the lowest states are too close to rank with confidence."]}, "run_times": {"this_property": ["Our DFT code, r²SCAN single point with Bader charges (16 atoms, 576 k-points, spin-polarised): 1.7 min on 16 vCPUs (AMD EPYC)."]}}